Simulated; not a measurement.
{"formula": "C7H10O5", "space_group": "P2_1", "property": "orbital make-up of the electronic states", "method": {"name": "r²SCAN+rVV10, with Löwdin's projections of the states", "program": "our DFT code", "known_error": "In our tests on 61 crystals, our DFT code and VASP agreed within 0.05 eV on a centre and 1 point on a share nine times in ten, but another choice of orbitals often changes a share by 10 to 60% of itself, and typically moves a centre by 0.1 eV, or by 0.3 for an early metal's d and 0.7 for a metal's p."}, "notes": ["Our DFT code projects the states on free atoms' orbitals, made orthogonal by Löwdin's method, and our own script averages over energy, so counts and shares are approximate.", "A shell's centre is the mean energy of the middle 80% of its filled states, over all its element's atoms, and its marks are the means around their 10% and 90% points. Its count includes its share of the bonds, so a formally empty shell has one too.", "What a shell has below the lowest energy that is counted, as in the 2s bands of N, O and F, is left out, so its count can be short.", "Energies are from the valence-band top, and states are counted down to −12 eV. A shell may have gaps between its marks, so its centre is a mean and needn't be a level. Weight in a distant band can pull a mark far out, and the centre too.", "The shares of the highest filled and the lowest empty state are means over any states that are degenerate with them. Those within 0.3 eV can differ, since a flatter band nearby can outweigh that state.", "The rest of the states lies in shells that aren't named, such as most elements' outer s, or in no orbital, as between the atoms.", "The remaining notes are on the crystal's structure and ground state.", "In a crystal of molecules, the gap in r²SCAN+rVV10 was typically 35 to 45% narrower than by G₀W₀ in our tests."], "structure": {"cell": {"a": 5.051, "b": 13.846, "c": 5.662, "beta": 117.93}, "sites": [["C", "2a", 0.0041, 0, 0.4096], ["C", "2a", 0.008, 0.8319, 0.3956], ["C", "2a", 0.034, 0.4728, 0.8655], ["C", "2a", 0.1671, 0.371, 0.8915], ["C", "2a", 0.1568, 0.7603, 0.0909], ["C", "2a", 0.2224, 0.0806, 0.5414], ["C", "2a", 0.2557, 0.7722, 0.3844], ["H", "2a", 0.1289, 0.2883, 0.5431], ["H", "2a", 0.1501, 0.1436, 0.4084], ["H", "2a", 0.1839, 0.522, 0.0218], ["H", "2a", 0.2153, 0.5183, 0.6053], ["H", "2a", 0.2422, 1.0073, 0.9969], ["H", "2a", 0.2908, 0.7017, 0.4799], ["H", "2a", 0.4094, 0.3725, 0.9731], ["H", "2a", 0.4034, 0.1456, 0.8858], ["H", "2a", 0.4437, 0.0579, 0.5722], ["H", "2a", 0.4669, 0.8119, 0.4773], ["O", "2a", 0.0968, 0.3089, 0.0573], ["O", "2a", 0.1175, 0.9137, 0.5669], ["O", "2a", 0.2301, 0.103, 0.7909], ["O", "2a", 0.2487, 0.967, 0.1421], ["O", "2a", 0.2733, 0.7134, -0.0173]], "relaxed_in": "r²SCAN+rVV10", "starting_structure": "a measured one from the Crystallography Open Database"}, "values": {"filled_shells": {"C 2p": {"electrons_per_atom": 2.5, "centre_eV": -5.47, "lower_mark_eV": -9.2, "upper_mark_eV": -2.0}, "H 1s": {"electrons_per_atom": 0.6, "centre_eV": -5.6, "lower_mark_eV": -9.8, "upper_mark_eV": -1.7}, "O 2p": {"electrons_per_atom": 4.6, "centre_eV": -3.92, "lower_mark_eV": -8.5, "upper_mark_eV": -0.8}}, "shares_within_0.3_eV_of_the_valence_band_top_percent": {"O 2p": 69, "C 2p": 18, "H 1s": 10, "the rest": 3}, "shares_within_0.3_eV_of_the_conduction_band_bottom_percent": {"C 2p": 52, "O 2p": 31, "H 1s": 11, "the rest": 6}, "shares_of_the_highest_filled_state_percent": {"O 2p": 68, "C 2p": 20, "H 1s": 9, "the rest": 3}, "shares_of_the_lowest_empty_state_percent": {"C 2p": 51, "O 2p": 30, "H 1s": 12, "the rest": 7}}, "ground_state": {"method": "r²SCAN+rVV10", "program": "our DFT code", "energy_above_hull_meV_per_atom": 227, "magnetic_order": "none"}, "notes_on_the_results": {"notes": ["The remaining notes are on the crystal's structure and ground state.", "Its volume ends 8% smaller than in the measured structure from which it began. The calculation leaves out thermal and zero-point expansion."]}, "run_times": {"this_property": ["Our DFT code, r²SCAN+rVV10 single point with density of states (44 atoms, 90 k-points, 528-point k-mesh for the density of states): 3.0 min on 16 vCPUs (Intel Xeon)."]}}